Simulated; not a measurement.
{"formula": "MnNi2AuN", "space_group": "P4/mmm", "property": "altermagnetism and spin splitting", "method": {"name": "r²SCAN", "program": "dft", "known_error": "Its classing of a given order agreed with a second analysis for all 137 antiferromagnets in our tests, so it is as sure as the calculated order and structure."}, "notes": ["The values leave out spin–orbit coupling.", "The remaining notes are on the crystal's structure and ground state.", "r²SCAN can give a metal moments that are too large, or that the real one lacks, and can choose the wrong order."], "structure": {"cell": {"a": 3.844, "c": 3.924}, "sites": [["Mn", "1a", 0, 0, 0], ["Ni", "2e", 0, 0.5, 0.5], ["Au", "1c", 0.5, 0.5, 0], ["N", "1b", 0, 0, 0.5]], "relaxed_in": "r²SCAN", "starting_structure": "a calculated one from the Open Quantum Materials Database"}, "values": {"is_altermagnet": false, "largest_spin_moment_within_a_sphere_μB": 3.28}, "ground_state": {"method": "r²SCAN", "program": "dft", "energy_above_hull_meV_per_atom": 0, "magnetic_order": "antiferromagnetic"}, "notes_on_the_results": {"notes": ["In the calculated order, spins are opposed in half of the Mn–Mn pairs at 3.84 Å and in none at 3.92 Å. The real crystal's pattern can be another.", "It isn't an altermagnet, since a translation takes one spin's atoms to the other's, which makes the two spins' bands the same at every k-point. None of the orders that were searched is one."]}}